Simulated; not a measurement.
{"formula": "Y3RuO7", "space_group": "C222_1", "property": "effective masses", "method": {"name": "r²SCAN without spin–orbit coupling or phonons, as the bare bands' conductivity masses, averaged over each edge's carriers at 300 K", "program": "The DFT code and BoltzTraP2 26.3.1"}, "notes": ["A carrier's mass is the harmonic mean over directions.", "The distance to the next band is the least at one k-point, among the states within 0.1 eV of the edge.", "The moments are held in their order, which a real crystal may have lost at 300 K. Another order, even of nearly the same energy, can halve or double a heavy mass.", "Values are capped at 50 mₑ. A heavier mass is only rough, and the interpolation's noise can make it far too light.", "Coordinates of k are in the reciprocal axes of the conventional cell.", "The remaining notes are on the crystal's structure and ground state.", "r²SCAN can choose the wrong magnetic order, or give one to a crystal that really has none."], "caution": "Some of these results are doubtful; see the notes after them.", "values": {"electron_mass_mₑ": 1.4, "electron_masses_by_direction_mₑ": {"along c": 0.59, "along b": 2.6, "along a": 7.3}, "electron_density_of_states_mass_mₑ": 1.9, "effective_density_of_conduction_states_at_300_K_per_cm3": 6.4e+19, "conduction_bottom_at": "Γ", "distance_to_the_next_conduction_band_of_its_spin_eV": 0.48, "hole_mass_mₑ": 4.4, "hole_masses_by_direction_mₑ": {"along a": 1.6, "along b": 35, "along c": "over 50"}, "hole_density_of_states_mass_mₑ": 12, "effective_density_of_valence_states_at_300_K_per_cm3": 1.1e+21, "valence_top_at": "near k = (0.55, 0, 0.5)", "distance_to_the_next_valence_band_of_its_spin_eV": 0.04}, "structure": {"cell": {"a": 7.414, "b": 10.412, "c": 7.361}, "sites": [["Y", "4a", 0.0211, 0, 0], ["Y", "8c", 0.2329, 0.2682, 0.7542], ["Ru", "4a", 0.5002, 0, 0], ["O", "4b", 0, 0.1301, 0.25], ["O", "4b", 0, 0.5664, 0.25], ["O", "4b", 0, 0.8622, 0.25], ["O", "8c", 0.187, 0.3752, 0.0341], ["O", "8c", 0.2, 0.3773, 0.4739]], "relaxed_in": "r²SCAN", "starting_structure": "a calculated one from the Alexandria database"}, "ground_state": {"method": "r²SCAN", "program": "dft", "energy_above_hull_meV_per_atom": 0, "magnetic_order": "antiferromagnetic"}, "notes_on_the_results": {"notes": ["Holes, whose edge lies at a point near k = (0.55, 0, 0.5): 1.55 mₑ along a, 34.6 along b and 85 along c, with a harmonic mean of 4.39. Their density-of-states mass, with all bands and valleys, is 12.1 mₑ. At the edge's own wavevector, the next band of its spin lies 0.41 eV lower. Among the states within 0.1 eV of the edge, that vertical distance falls to about 0.04 eV.", "HSE06 puts the valence top at zone-boundary point k = (0.5, 0.5, 0), so the holes' masses may differ from these.", "The gap of these bands, 1.09 eV, is well under HSE06's, 2.33, so their edges may be other states than the real ones, or have other shapes.", "The remaining notes are on the crystal's structure and ground state.", "Without a U, the gap in r²SCAN of a compound with moments on an open d shell can be several times too narrow.", "The ground state leaves out spin–orbit coupling, which is strong on Ru, and can change or remove the moments, and with them the order and any gap."], "on_the_method": {"known_error": "We have no test on magnets or on bands as narrow as its holes', whose masses depend strongly on the functional, and whose real carriers often hop as small polarons."}}, "run_times": {"this_property": ["r²SCAN single point with band energies, 6 runs (22 atoms, 128 k-points, spin-polarised): from 40 s (bands at 59 k-points) to 3.0 min (bands at 320 k-points) on 16 vCPUs, summing to 10 min.", "BoltzTraP2, band interpolation and Boltzmann transport (22 atoms, 12 bands, 576 irreducible k-points): 11 s on 4 vCPUs (AMD EPYC).", "Together these used 2.7 vCPU-hours."]}}